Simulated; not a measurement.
{"formula": "ScCrO4", "space_group": "Fddd", "property": "relaxed structure and formation energy", "method": {"name": "r²SCAN+U (U = 1 eV on Cr)", "program": "dft", "known_error": "On oxides and halides with a U in our tests, it missed measured formation enthalpies by 0.03 eV per atom and volumes by 1% on average. Its competing phases and elements may have used any of our builds. Put on one zero, their energies agreed within 0.13 meV per atom in nine of ten, but about one magnetic run in fifty ended in another state."}, "notes": ["A learned potential took the relaxation's first steps, and DFT finished it. No distortion of lower symmetry was looked for, except any that an order of spins or orbitals brings, so the crystal may be unstable against one.", "The hull is built from a list of measured and predicted phases of these elements, in the same method. Most of those were relaxed by a learned potential and then loosely by DFT, which in a few left the potential's cell as it was.", "The energies of the metals with a U, and of O₂, F₂ and Cl₂, each have a shift that is fitted to measured formation enthalpies.", "The formation energy is relative to hcp Sc (ferromagnetic in r²SCAN, unlike the real metal; the moments lower that metal by about 40 meV per Sc atom), Cr's fitted energy and O₂'s fitted energy.", "r²SCAN+U can choose the wrong magnetic order, or give one to a crystal that really has none."], "caution": "Some of these results are doubtful; see the notes after them.", "structure": {"origin_choice": 2, "cell": {"a": 6.06, "b": 9.545, "c": 9.612}, "sites": [["Sc", "8a", 0.125, 0.125, 0.125], ["Cr", "8b", 0.125, 0.125, 0.625], ["O", "32h", 0.0556, 0.2753, 0.9652]], "relaxed_in": "r²SCAN+U (U = 1 eV on Cr)", "before_relaxation": {"source": "a calculated one from the Alexandria database", "space_group": "Fddd", "origin_choice": 2, "cell": {"a": 6.128, "b": 9.687, "c": 9.725}, "sites": [["Sc", "8a", 0.125, 0.125, 0.125], ["Cr", "8b", 0.125, 0.125, 0.625], ["O", "32h", 0.0573, 0.2754, 0.9656]]}}, "values": {"formation_energy_eV_per_atom": -2.645, "energy_above_hull_meV_per_atom": 60, "band_gap_eV": 0.0, "states_at_fermi_level_per_eV_per_atom": 0.08, "unenhanced_sommerfeld_coefficient_mJ_per_K2_per_mol_of_atoms": 0.19, "density_g_per_cm3": 3.85, "volume_Å3_per_atom": 11.58, "magnetic_order": "ferromagnetic", "kind_of_order_is_decided_in_this_method": false, "net_moment_μB_per_formula_unit": 1.0, "dimensions_of_bonding": 3, "is_polar": false, "nearest_neighbours_Å": {"Cr–O": 1.69, "Sc–O": 2.14}, "neighbours": {"Sc": "8 O (4 at 2.14 and 4 at 2.32 Å)", "Cr": "4 O at 1.69 Å [CrO₄ tetrahedron, angles 99 to 118°]", "O": "1 Cr at 1.69 Å and 2 Sc at 2.14 and 2.32 Å"}, "shortest_distances_of_other_pairs_Å": {"Sc–Cr": 3.03, "Sc–Sc": 3.71, "Cr–Cr": 3.71}, "lowest_mixture_of_other_formulas": [{"formula": "Sc2Cr3O12", "space_group": "R32", "share_of_atoms": 0.472, "formation_energy_eV_per_atom": -2.308, "structure_is_from": "our own calculations"}, {"formula": "Sc2O3", "space_group": "Ia-3", "share_of_atoms": 0.278, "formation_energy_eV_per_atom": -3.946, "structure_is_from": "the Materials Project"}, {"formula": "CrO2", "space_group": "P4_2/mnm", "share_of_atoms": 0.25, "formation_energy_eV_per_atom": -2.077, "structure_is_from": "the Materials Project"}], "energy_above_that_mixture_meV_per_atom": 60}, "notes_on_the_results": {"notes": ["The states at the Fermi level are averaged over about 0.1 eV. Its bands overlap so little that this average may be what gives it most of them, so they and the Sommerfeld coefficient are only rough.", "Through its 8 O, Sc shares edges with 4 Sc and 2 Cr, and corners with 4 Cr. Through its 4 O, Cr shares edges with 2 Sc, and corners with 4 Sc.", "Another structure of this formula, one built by analogy with a form of ScVO₄, in space group I4_1/amd, lies 1 meV per atom below the crystal, which counts as a tie, and has nearly the same volume.", "The magnetic order is undecided, since the lowest states are too close to rank with confidence.", "The gap depends on the order: in r²SCAN+U and on the same k-points, another state, with opposed spins and no net moment, has a gap of 0.40 eV.", "Occupations of the d shells' natural orbitals, out of 1 for each spin, with U = 1 eV on Cr: Cr, majority 0.96, 0.44, 0.42 × 2, 0.38 and minority 0.38, 0.36 × 2, 0.33, 0.25.", "The electrons with a U may settle in several states, and this is the lowest that a search found in this cell.", "Any gap is under 0.05 eV, as the valence and conduction bands touch or nearly do.", "The crystal comes out as a metal with its U, which suits insulators: a U favours moments, and an order of charges or orbitals that would open a gap can be missed."]}, "run_times": {"relaxation_and_ground_state": ["The learned potential PET-OMat, first guess at the structure, which DFT may not use (12 atoms): 10 s on 4 vCPUs (AMD EPYC).", "r²SCAN+U single point, 16 runs (12 atoms): from 8 s (32 k-points, spin-polarised, light settings) to 19 s (6×6×6 k-mesh, spin-polarised, light settings) on 4 vCPUs (AMD EPYC), summing to 3.6 min.", "r²SCAN+U single point, 8 runs (24 atoms, spin-polarised, light settings): from 11 s (72 k-points) to 23 s (108 k-points) on 16 vCPUs (AMD EPYC), summing to 2.1 min.", "r²SCAN+U search for the lowest filling of the orbitals, 2 runs (12 atoms, 3×3×3 k-mesh, spin-polarised, light settings): 8 to 63 s each on 4 vCPUs (AMD EPYC).", "r²SCAN+U relaxation, 4 runs (spin-polarised): from 19 s (12 atoms, 9×9×9 k-mesh, 2 steps) to 97 s (24 atoms, 384 k-points, 3 steps) on 16 vCPUs (AMD EPYC), summing to 2.7 min.", "r²SCAN+U single point with band energies, 4 runs (12 atoms, 768 k-points, spin-polarised): from 14 s (bands at 11 k-points) to 41 s (bands at 866 k-points) on 16 vCPUs (AMD EPYC), summing to 98 s.", "Together these used 2.0 vCPU-hours."]}}